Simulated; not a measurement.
{"formula": "YFeSi3", "space_group": "I4mm", "property": "relaxed structure and formation energy", "method": {"name": "r²SCAN", "program": "dft", "known_error": "On alloys and other crystals with few anions or none in our tests, it missed measured formation enthalpies by 0.05 eV per atom and volumes by 1.5% on average. Its competing phases and elements may have used any of our builds. Put on one zero, their energies agreed within 0.13 meV per atom in nine of ten, but about one magnetic run in fifty ended in another state."}, "notes": ["A learned potential took the relaxation's first steps, and DFT finished it. No distortion of lower symmetry was looked for, except any that an order of spins or orbitals brings, so the crystal may be unstable against one.", "The hull is built from a list of measured and predicted phases of these elements, in the same method. Most of those were relaxed by a learned potential and then loosely by DFT, which in a few left the potential's cell as it was.", "In our tests the cohesive energies of 22 transition metals missed by 0.4 eV per atom on average, and a compound carries its elements' errors in proportion.", "The states at the Fermi level are averaged over about 0.1 eV.", "A label such as Si1 counts that element's sites, in the structure's order.", "The formation energy is relative to hcp Y (ferromagnetic in r²SCAN, unlike the real metal; the moments lower that metal by about 40 meV per Y atom), ferromagnetic bcc Fe and diamond Si.", "r²SCAN puts the magnetic metals Cr, Fe and Co too low in energy beside many of their compounds, so one that has been made can seem unstable, most of all where that element is among its competing phases. In our tests, the formation energies of CoSb, Co₂P, Zr₂Co, HfCo₂, FeGe, FeSi and Cr₃Si lay about 0.1 to 0.2 eV per atom above measured ones, but those of Pt's alloys with Cr or Fe (CrPt₃, FePt, FePt₃ and Fe₃Pt) lay about as far below."], "caution": "Some of these results are doubtful; see the notes after them.", "structure": {"cell": {"a": 4.033, "c": 9.622}, "sites": [["Y", "2a", 0, 0, 0], ["Fe", "2a", 0, 0, 0.3416], ["Si", "2a", 0, 0, 0.5689], ["Si", "4b", 0, 0.5, 0.2432]], "relaxed_in": "r²SCAN", "before_relaxation": {"source": "a calculated one from the Alexandria database", "space_group": "I4mm", "cell": {"a": 4.06, "c": 9.655}, "sites": [["Y", "2a", 0, 0, 0], ["Fe", "2a", 0, 0, 0.3419], ["Si", "2a", 0, 0, 0.5701], ["Si", "4b", 0, 0.5, 0.2435]]}}, "values": {"formation_energy_eV_per_atom": -0.483, "energy_above_hull_meV_per_atom": 51, "cohesive_energy_eV_per_atom": 5.04, "band_gap_eV": 0.0, "states_at_fermi_level_per_eV_per_atom": 0.38, "unenhanced_sommerfeld_coefficient_mJ_per_K2_per_mol_of_atoms": 0.89, "density_g_per_cm3": 4.86, "volume_Å3_per_atom": 15.65, "magnetic_order": "none", "dimensions_of_bonding": 3, "is_polar": true, "nearest_neighbours_Å": {"Fe–Si": 2.19, "Y–Si": 2.93}, "neighbours": {"Y": "12 Si (4 at 2.93, 4 at 3.09 and 4 at 3.19 Å) and 5 Fe (4 at 3.23 and 1 at 3.29 Å)", "Fe": "5 Si (1 at 2.19 and 4 at 2.23 Å) and 5 Y (4 at 3.23 and 1 at 3.29 Å)", "Si1": "1 Fe at 2.19 Å, 4 Si at 2.62 Å and 4 Y at 2.93 Å", "Si2": "2 Fe at 2.23 Å (130° apart), 6 Si (2 at 2.62 and 4 at 2.85 Å) and 4 Y (2 at 3.09 and 2 at 3.19 Å)"}, "lowest_mixture_of_other_formulas": [{"formula": "FeSi2", "space_group": "Cmce", "share_of_atoms": 0.36, "formation_energy_eV_per_atom": -0.284, "structure_is_from": "the Materials Project"}, {"formula": "Y3Si5", "space_group": "P-62c", "share_of_atoms": 0.32, "formation_energy_eV_per_atom": -0.725, "structure_is_from": "our own calculations"}, {"formula": "YFeSi2", "space_group": "P2_1/m", "share_of_atoms": 0.32, "formation_energy_eV_per_atom": -0.625, "structure_is_by_analogy": true}], "energy_above_that_mixture_meV_per_atom": 51}, "notes_on_the_results": {"notes": ["Learned potentials relaxed some other structures of this formula and put them higher, and DFT didn't calculate them, so one may still be lower. The nearest is in space group Cmmm, and is estimated to lie about 20 meV per atom higher.", "The relaxed crystal is itself among the listed phases, one from Alexandria.", "No lower state came from starting with parallel or opposed spins."]}, "run_times": {"relaxation_and_ground_state": ["The learned potential PET-OMat, first guess at the structure, which DFT may not use (5 atoms): 8 s on 4 vCPUs (Intel Xeon).", "r²SCAN single point, 3 runs (5 atoms): from 7 s (1,125 k-points) to 23 s (512 k-points, spin-polarised, light settings) on 4 vCPUs, summing to 45 s.", "r²SCAN relaxation (5 atoms, 512 k-points, 4 steps): 5 s on 4 vCPUs (AMD EPYC 9R45).", "r²SCAN single point, 7 runs (light settings): from 8 s (5 atoms, 576 k-points) to 38 s (10 atoms, 256 k-points, spin-polarised) on 4 vCPUs (AMD EPYC), summing to 2.2 min.", "r²SCAN single point (10 atoms, 288 k-points, spin-polarised, light settings): 13 s on 16 vCPUs (AMD EPYC).", "r²SCAN single point, 2 runs (10 atoms, 256 k-points, spin-polarised, light settings): 42 to 45 s each on 4 vCPUs (AMD EPYC).", "r²SCAN relaxation, 4 runs (spin-polarised, 7 steps): from 13 s (5 atoms, 512 k-points) to 19 s (10 atoms, 240 k-points) on 16 vCPUs (AMD EPYC), summing to 64 s.", "r²SCAN single point with band energies (5 atoms, 576 k-points, bands at 284 k-points): 10 s on 4 vCPUs (AMD EPYC 9R45).", "Together these used 40 vCPU-minutes."]}}